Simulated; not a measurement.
{"property": "formation energy and charge levels of a defect in a 2D semiconductor or insulator", "host": "monolayer GeS (puckered)", "formula": "GeS", "defect": "an adatom of K", "symbol": "K_ad", "series": ["Adatoms on monolayer GeS, with what is put in changing", "Monolayers with K as an adatom, with the host changing"], "method": "Plane-wave PAW DFT in our DFT code, on a free-standing monolayer that repeats only in its plane, with no symmetry and no vibrations. r²SCAN+rVV10 made 98 rough relaxations in a cell of 48 sites at one k-point, from different sites, remade bonds, random moves and net spins, and from the lowest neutral shapes among 120 relaxations in a learned potential. The search had no starts from the learned potential PET-MAD. In 3,051 other cases its starts gave a neutral form over 0.1 eV (4% of a typical gap) below the other first starts' in 1.0%, and such a form of another defect in 2.4%. That test covered only neutral states. r²SCAN+rVV10 relaxed the lowest few at each charge in the main cell of 100 sites at Γ, and HSE06, which has no dispersion here, relaxed the lowest few of those, and each charge's shape at the next. r²SCAN+rVV10 also tried HSE06's lowest. rev-vdW-DF2 relaxed only r²SCAN+rVV10's lowest, or failing that HSE06's. Each of these three functionals has its own lattice, which is held. Forces were brought under 0.025 eV/Å. The charges from −2 to +2 were tried. The screened hybrid is a single point on HSE06's structure. It is r²SCAN with a share of exact exchange that follows the sheet's calculated screening, from 12% at short range to 100% at long range. Spin–orbit coupling is only in the values that name it, which are single points with any moment along the normal. Each listed charge's lowest state in the main cell was tested by our DFT code's search for lower electronic states. A charged cell is corrected to a lone defect by our own form of the dielectric-slab correction (after Komsa and others, Phys. Rev. X 4, 031044), with r²SCAN+rVV10's static polarisabilities and the far atoms' potentials.", "lab_check_and_known_error": "This kind missed its lab check for levels, sites and ionisation energies, and passed it for the type of doping. The levels were measured by tunnelling in Mo and W dichalcogenides on substrates, while these sheets are free, and are themselves uncertain by 0.1 to 0.35 eV. With spin–orbit shifts added, HSE06's one-electron levels missed 21 measured depths by 0.30 eV on average (14% of the gap, against a mark of 10%), mostly by being shallower, and ordered 87% of clearly different pairs rightly. Its charge transition levels missed 12 by 0.29 eV (15%), the screened hybrid's by 0.27 (14%), and both ordered only 55% rightly. HSE06 had the measured type of doping in 24 of 26 cases, and the site, shape or spin in 10 of 14, some of them measured on thicker crystals, and two hosts' ionisation energies missed by 3% on average. Before doubtful measurements were set aside those were 25 of 29, 10 of 15 and, for three hosts, 6%. No formation energy was checked against a measurement. In r²SCAN+rVV10, and mostly in Mo and W dichalcogenides, a cell about twice as large moved formation energies and levels by 0.02 eV on average (under 1% of the mean energy or gap), though a shallow carrier's can move by 0.2. In that functional VASP repeated 49 formation energies to 0.02 eV on average (0.7% of their mean size), and 99 levels to under 0.01 eV (0.3% of the gap). In 59 cases from across this kind, a search with three times the starts found an HSE06 state that was over 0.1 eV lower (4% of a typical gap) at 10 of 195 charges, by up to 0.85 eV, though at none in a Mo or W dichalcogenide.", "definitions": "A defect counts as named while its guests stay near their sites and no other atom leaves its own by most of a bond. Other defects of the same atoms, such as swaps, weren't searched in full. Charge transition levels are thermodynamic, between the lowest shapes and spins found at each charge, and include the weakly screened energy of charging a sheet in vacuum. Of the band gaps, only the screened hybrid's and G₀W₀'s have that energy too, so a level just beyond another method's edge (a negative depth) can be inside a free sheet's gap. The screened hybrid's depths can be a few tenths of an eV too large, as its gap is mostly wider than G₀W₀'s and lacks spin–orbit coupling. A substrate or a dielectric would narrow the gap, and make donors and acceptors shallower. A carrier spreads over the cell if its mean weight on the outer half of the atoms is over 60% of that on all. A charge that is only such a carrier isn't counted, and a method that doesn't hold a charge has no value for its levels. A defect that is positive at mid-gap acts as a donor, and one that is negative as an acceptor, while a neutral one may still be a deep trap. There two charges are given where a level lies within 0.1 eV, and a neutral defect's spread carrier counts as given up. The screening length is 2π times the in-plane polarisability. One-electron levels are Kohn–Sham eigenvalues above that method's valence band, aligned by the far atoms with no charge correction. They're among the ten bands on either side of the last filled one, less those that spread over the cell. Without spin or spin–orbit coupling each holds two electrons. HSE06's solid reservoirs have r²SCAN+rVV10's cells, which are scaled to its own minimum unless they hold layers, chains or molecules. In a limit that is rich in one of the host's elements, the monolayer sets the other's, and no further compound is considered. A method in which the monolayer is unstable against its elements has no such limits. Heights count from the bent sheet, and nearest atoms are in Å from the defect's middle, with z along the normal. Moments are Hirshfeld's. A small v is a vacancy.", "notes": ["K_ad(0) is counted, in r²SCAN+rVV10 and the runs that start from it, with another shape. There: One K lies 2.28 Å beyond the sheet's outer plane of atoms, in a hollow, with 2 S at 3.20 Å and 2 Ge at 3.29 and 3.44 Å.", "At the charge +2, r²SCAN+rVV10 didn't hold a further hole at the defect.", "At the charge -2, r²SCAN+rVV10 didn't hold a further electron at the defect."], "host_values": {"lattice_constants_Å": {"HSE06": [3.543, 4.653], "r²SCAN+rVV10": [3.533, 4.606], "rev-vdW-DF2": [3.67, 4.376]}, "bonds_in_HSE06_Å": {"Ge–S": [2.4, 2.41]}, "band_gap_eV": {"HSE06": 2.46, "screened hybrid": 3.46, "r²SCAN+rVV10": 1.98, "rev-vdW-DF2": 1.65, "r²SCAN+rVV10 with spin–orbit coupling": 1.96, "G₀W₀ from r²SCAN, on HSE06's structure": 3.44}, "valence_band_from_the_vacuum_eV": {"HSE06": -5.59, "screened hybrid": -6.14, "r²SCAN+rVV10": -5.34, "rev-vdW-DF2": -5.16, "r²SCAN+rVV10 with spin–orbit coupling": -5.34}, "static_screening_length_in_r²SCAN+rVV10_Å": 34.8, "carriers_trapped_by_the_perfect_sheet": {"about": "In the same cells and methods, the sheet with no defect was searched for a pair of holes or of electrons that traps itself, from joined atoms and broken bonds, and in HSE06 for a single carrier, from a few distortions. A positive depth means that they are lower trapped than in the band, and a negative one that the state is metastable. No barrier to trapping was calculated, and none of this was checked against a measurement.", "states": [{"carriers": "an electron", "structure_in_HSE06": "No bond is made or broken. The sheet bends by 0.1 Å across the cell. The largest moment is 0.28 μB, on Ge.", "transition": "(0/-1)", "below_the_conduction_band_eV": {"HSE06": -0.33, "screened hybrid": 0.19}}, {"carriers": "two electrons", "structure_in_HSE06": "One S lies 0.87 Å outwards and 0.64 Å sideways from a site of S, with 2 Ge at 2.31 Å. From it, that site's other neighbours are 1 Ge at 3.06 Å. Of the host's atoms, these have drawn apart: Ge–S from 2.41 to 3.12 Å and Ge–S from 2.41 to 3.13 Å. The sheet bends by 0.4 Å across the cell.", "transition": "(0/-2)", "below_the_conduction_band_eV": {"HSE06": -0.29, "screened hybrid": 0.2, "r²SCAN+rVV10": -0.5}}, {"carriers": "a hole", "structure_in_HSE06": "No bond is made or broken. The sheet bends by 0.2 Å across the cell. The largest moment is 0.40 μB, on Ge.", "transition": "(+1/0)", "above_the_valence_band_eV": {"HSE06": -0.45, "screened hybrid": 0.01}}, {"carriers": "two holes", "structure_in_HSE06": "One S lies 0.40 Å outwards and 1.13 Å sideways from a site of S, with 3 Ge at 2.27, 2.50 and 2.58 Å. From it, that site's other neighbours are 1 Ge at 4.03 Å. The sheet bends by 0.5 Å across the cell.", "transition": "(+2/0)", "above_the_valence_band_eV": {"HSE06": -0.61, "screened hybrid": -0.24, "r²SCAN+rVV10": -0.97}}]}, "formation_energy_eV_per_formula_unit": {"HSE06": -0.44, "r²SCAN+rVV10": -0.32, "rev-vdW-DF2": -0.46}}, "formation_energy_when_neutral_eV": {"caution": "Some of these results are doubtful; see the notes after them.", "from bcc K": {"HSE06": -0.27, "r²SCAN+rVV10": -0.51, "rev-vdW-DF2": -0.44}, "notes_on_the_results": {"caution": ["At the charge 0, r²SCAN+rVV10 has another shape or spin than HSE06, and rev-vdW-DF2 starts from that."]}}, "energy_released_as_the_free_neutral_atom_joins_the_sheet_eV": {"HSE06": 1.11, "r²SCAN+rVV10": 1.43, "rev-vdW-DF2": 1.27}, "charge_with_the_Fermi_level_at_mid_gap": {"HSE06": "+1", "screened hybrid": "+1", "r²SCAN+rVV10": "+1", "rev-vdW-DF2": "+1"}, "charges_stable_within_the_gap": {"HSE06": [1, 0, -1], "screened hybrid": [1, 0, -1]}, "charge_transition_levels": [{"transition": "(+1/0)", "caution": "Some of these results are doubtful; see the notes after them.", "from_the_vacuum_eV": {"HSE06": -3.74, "screened hybrid": -3.86, "r²SCAN+rVV10": -3.84, "rev-vdW-DF2": -3.99, "r²SCAN+rVV10 with spin–orbit coupling": -3.85}, "above_the_valence_band_eV": {"HSE06": 1.85, "screened hybrid": 2.29, "r²SCAN+rVV10": 1.49, "rev-vdW-DF2": 1.17, "r²SCAN+rVV10 with spin–orbit coupling": 1.49}, "below_the_conduction_band_eV": {"HSE06": 0.61, "screened hybrid": 1.17, "r²SCAN+rVV10": 0.49, "rev-vdW-DF2": 0.49, "r²SCAN+rVV10 with spin–orbit coupling": 0.47}, "notes_on_the_results": {"caution": ["At the charge 0, r²SCAN+rVV10 has another shape or spin than HSE06, and rev-vdW-DF2 starts from that."]}}, {"transition": "(0/-1)", "caution": "Some of these results are doubtful; see the notes after them.", "from_the_vacuum_eV": {"HSE06": -3.67, "screened hybrid": -3.69, "r²SCAN+rVV10": -3.62, "rev-vdW-DF2": -3.45, "r²SCAN+rVV10 with spin–orbit coupling": -3.62}, "above_the_valence_band_eV": {"HSE06": 1.92, "screened hybrid": 2.45, "r²SCAN+rVV10": 1.72, "rev-vdW-DF2": 1.7, "r²SCAN+rVV10 with spin–orbit coupling": 1.72}, "below_the_conduction_band_eV": {"HSE06": 0.53, "screened hybrid": 1.01, "r²SCAN+rVV10": 0.26, "rev-vdW-DF2": -0.05, "r²SCAN+rVV10 with spin–orbit coupling": 0.24}, "notes_on_the_results": {"caution": ["At the charge 0, r²SCAN+rVV10 has another shape or spin than HSE06, and rev-vdW-DF2 starts from that."]}}], "agreement_of_the_methods": "HSE06, r²SCAN+rVV10 and rev-vdW-DF2 agree on the sign of the formation energy from the elements, and span 0.24 eV, or 47% of the largest. HSE06, screened hybrid, r²SCAN+rVV10 and rev-vdW-DF2 agree on its charge at mid-gap. From the vacuum, the 4 functionals' (+1/0) levels span 0.25 eV, or 10% of HSE06's gap. From the vacuum, the 4 functionals' (0/-1) levels span 0.24 eV, or 10% of HSE06's gap.", "states": [{"charge": 1, "method": "HSE06", "net_spin_μB": 0, "structure": "One K lies 2.32 Å beyond the sheet's outer plane of atoms, in a hollow, with 2 S at 3.25 Å and 2 Ge at 3.36 and 3.59 Å.", "Bader_charges_e": ["K +0.89"], "one_electron_levels_in_the_gap_eV": {"HSE06": ["2.42: empty, 64% on Ge, 30% on S, 6% on K"], "r²SCAN+rVV10 with spin–orbit coupling": ["1.88 (×2): empty"]}, "charge_correction_eV": 0.87, "nearest_atoms": ["K 0.00 0.00 3.72", "S 1.75 0.95 1.15", "S -1.75 0.95 1.15", "Ge 0.00 -2.37 1.34", "Ge 0.00 2.63 1.29"], "next_states_found": [{"higher_by_eV": {"HSE06": 0.04}, "net_spin_μB": 0, "structure": "One K lies 2.44 Å beyond the sheet's outer plane of atoms, with 1 S at 3.13 Å and 2 Ge at 3.49 Å. The sheet bends by 0.1 Å across the cell."}]}, {"charge": 0, "method": "HSE06", "net_spin_μB": 1, "structure": "One K lies 2.18 Å beyond the sheet's outer plane of atoms, with 2 S at 3.02 and 3.16 Å and 2 Ge at 3.35 and 3.47 Å. Of the host's atoms, these have drawn apart: Ge–S from 2.41 to 3.22 Å. The sheet bends by 0.2 Å across the cell.", "largest_moments_μB": ["Ge 0.39", "Ge 0.19", "S 0.08", "S 0.05"], "Bader_charges_e": ["K +0.87"], "one_electron_levels_in_the_gap_eV": {"HSE06": ["1.08: up, filled, 66% on Ge, 33% on S", "2.12: down, empty, 67% on Ge, 31% on S"], "r²SCAN+rVV10 with spin–orbit coupling": ["1.76: filled"]}, "nearest_atoms": ["K 0.00 0.00 3.60", "S -1.69 0.65 1.18", "S 1.98 0.63 1.22", "Ge 0.15 -2.40 1.27", "Ge 0.76 2.71 1.58"], "next_states_found": [{"higher_by_eV": {"HSE06": 0.13}, "net_spin_μB": 1, "structure": "One K lies 2.32 Å beyond the sheet's outer plane of atoms, in a hollow, with 2 S at 3.24 Å and 2 Ge at 3.31 and 3.50 Å."}]}, {"charge": -1, "method": "HSE06", "net_spin_μB": 0, "structure": "One K lies 2.10 Å beyond the sheet's outer plane of atoms, with 2 S at 2.97 and 3.08 Å and 2 Ge at 3.33 and 3.36 Å. Of the host's atoms, these have drawn together: Ge–Ge from 3.54 to 2.52 Å. Of the host's atoms, these have drawn apart: Ge–S from 2.41 to 3.27 Å and Ge–S from 2.41 to 3.50 Å. The sheet bends by 0.4 Å across the cell.", "Bader_charges_e": ["K +0.84"], "one_electron_levels_in_the_gap_eV": {"HSE06": ["1.05: filled, 73% on Ge, 24% on S"], "r²SCAN+rVV10 with spin–orbit coupling": ["1.02 (×2): filled"]}, "charge_correction_eV": 0.48, "nearest_atoms": ["K 0.00 0.00 3.56", "S -1.64 0.48 1.14", "S 2.15 0.52 1.43", "Ge 0.98 2.68 1.86", "Ge 0.27 -2.43 1.26"], "next_states_found": [{"higher_by_eV": {"HSE06": 0.21}, "net_spin_μB": 0, "structure": "One K lies 2.08 Å beyond the sheet's outer plane of atoms, in a hollow, with 1 S at 3.13 Å and 2 Ge at 3.23 and 3.28 Å. Of the host's atoms, these have drawn together: Ge–Ge from 3.54 to 2.52 Å. Of the host's atoms, these have drawn apart: Ge–S from 2.41 to 3.19 Å and Ge–S from 2.41 to 3.47 Å. The sheet bends by 0.4 Å across the cell."}]}], "lowest_neutral_shapes_of_the_search": [{"method": "r²SCAN+rVV10, roughly, in the small cell", "above_the_lowest_eV": 0.0, "net_spin_μB": 1, "structure": "One K lies 2.17 Å beyond the sheet's outer plane of atoms, with 2 S at 3.01 and 3.16 Å and 2 Ge at 3.32 and 3.39 Å. Of the host's atoms, these have drawn apart: Ge–S from 2.41 to 3.09 Å."}, {"method": "r²SCAN+rVV10, roughly, in the small cell", "above_the_lowest_eV": 0.11, "net_spin_μB": 1, "structure": "One K lies 2.33 Å beyond the sheet's outer plane of atoms, in a hollow, with 2 S at 3.22 Å and 2 Ge at 3.28 and 3.42 Å."}, {"method": "r²SCAN+rVV10, roughly, in the small cell", "above_the_lowest_eV": 0.13, "net_spin_μB": 1, "structure": "One K lies 2.23 Å beyond the sheet's outer plane of atoms, with 1 S at 3.10 Å and 2 Ge at 3.27 and 3.35 Å. Of the host's atoms, these have drawn apart: Ge–S from 2.41 to 2.98 Å."}, {"method": "r²SCAN+rVV10, roughly, in the small cell", "above_the_lowest_eV": 0.14, "net_spin_μB": 1, "structure": "One K lies 2.41 Å beyond the sheet's outer plane of atoms, with 1 S at 3.04 Å and 2 Ge at 3.44 Å."}], "run_times": ["r²SCAN+rVV10 single point in our DFT code (48 atoms): 17 s on 4 vCPUs (AMD EPYC).", "r²SCAN+rVV10 rough relaxations of the search, up to eight in turn, in our DFT code, 18 runs (49 atoms): 71 to 5,092 s each on 4 vCPUs (AMD EPYC 9755).", "relaxations with a learned potential, and not DFT (49 atoms): 2 s on one shared H100.", "r²SCAN+rVV10 single point in our DFT code, 5 runs (100 to 101 atoms): 32 to 122 s each on 16 vCPUs (AMD EPYC, AMD EPYC 9755, Intel Xeon).", "r²SCAN+rVV10 relaxation in our DFT code, 13 runs (101 atoms): 127 to 1,603 s each on 16 vCPUs (AMD EPYC 9755, Intel Xeon 6975P-C).", "HSE06 single point in our DFT code (100 atoms): 12 s on one H200.", "HSE06 relaxation in our DFT code, 10 runs (101 atoms): 12 to 25 s each on one H100.", "HSE06 search for a lower electronic state in our DFT code, 4 runs (101 atoms): 26 to 32 s each on one H100.", "r²SCAN+rVV10 search for a lower electronic state in our DFT code, 5 runs (101 atoms): 175 to 296 s each on 16 vCPUs (AMD EPYC 9755, Intel Xeon 6975P-C).", "screened hybrid single point in our DFT code (100 atoms): 23 s on one H200.", "screened hybrid single point with a search for a lower electronic state in our DFT code, 3 runs (101 atoms): 41 to 69 s each on one H100.", "rev-vdW-DF2 single point in our DFT code (100 atoms): 49 s on 16 vCPUs (Intel Xeon).", "rev-vdW-DF2 relaxation with a search for a lower electronic state in our DFT code, 3 runs (101 atoms): 104 to 222 s each on 16 vCPUs (AMD EPYC 9755).", "r²SCAN+rVV10 spin–orbit single point in our DFT code (100 atoms): 9 s on one H200.", "r²SCAN+rVV10 spin–orbit single point with a search for a lower electronic state in our DFT code, 3 runs (101 atoms): 11 to 28 s each on one H100."]}